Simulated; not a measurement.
{"formula": "SmAg2In", "space_group": "Fm-3m", "property": "Bader charges", "method": {"name": "r²SCAN, with Bader's analysis of the density", "program": "our DFT code", "known_error": "In our tests on ten compounds of lanthanides with 4f in the core, our DFT code's charge on the lanthanide was 0.03 to 0.08 e higher than VASP's, and no other element's differed by more."}, "notes": ["A Bader charge is not an oxidation state: in a salt it's usually smaller, and in an alloy it also counts how the atoms share the space.", "Our own script averages the atoms' charges, and gives any maximum of the density on a bond between two like atoms of a non-metal or metalloid to those atoms.", "Electrons between the atoms, as in an electride, count as an atom's unless the density has a maximum there.", "The remaining notes are on the crystal's structure and ground state.", "Sm is calculated as trivalent, with its 4f electrons held in the core, so their moment and levels are left out. Its PAW file is pslibrary's, regenerated with an added f projector that was set by agreement with VASP."], "structure": {"cell": {"a": 7.023}, "sites": [["Sm", "4a", 0, 0, 0], ["Ag", "8c", 0.25, 0.25, 0.25], ["In", "4b", 0.5, 0.5, 0.5]], "relaxed_in": "r²SCAN", "starting_structure": "a measured one from the Crystallography Open Database"}, "values": {"mean_charges_e": {"Sm": 1.49, "Ag": -0.69, "In": -0.11}, "mean_basin_volumes_Å3": {"Sm": 18.6, "Ag": 22.5, "In": 23.1}}, "ground_state": {"method": "r²SCAN", "program": "our DFT code", "energy_above_hull_meV_per_atom": 0, "magnetic_order_without_4f_moments": "none"}, "run_times": {"this_property": ["Our DFT code, r²SCAN single point with Bader charges (4 atoms, 14×14×14 k-mesh): 10 s on 4 vCPUs (AMD EPYC)."]}}